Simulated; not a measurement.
{"reaction": "BMe2(StBu) → BMe2(SH) + Me2C=CH2", "what": "Loss of an alkene from StBu in (tert-butanethiolato)dimethylborane, in the gas", "ligands": {"Me": "methyl", "StBu": "tert-butanethiolato", "SH": "sulfanyl"}, "about": "Each species is calculated as one uncharged molecule in vacuum, in its lowest form found, whatever its form in a real solid, liquid or vapour. Molecules are chosen to fill series, and some have never been made.", "series": ["Loss of an alkene from StBu in MMe2(StBu), in the gas", "Loss of an alkene from X in BMe2X, in the gas"], "method": {"program": "The DFT code, in Gaussian basis sets, with all electrons and scalar relativity (X2C).", "structures": "Shapes, conformers and spins were searched with the learned potential OrbMol-v2. The lowest few of each spin were then relaxed in PBE0-D3(BJ), which also gave the harmonic vibrations. That used x2c-TZVPPall on C and H, and the energies' basis on other atoms.", "energies": "Single points on those structures, each with a search for lower electronic states, in x2c-TZVPPall (quadruple zeta from K on) with added diffuse functions, and with no counterpoise correction. Open shells are unrestricted, and so is a singlet where that lowers it. Each species has the spin that is lowest in ωB97M-V, which is the main method. ωB97M(2) is a double hybrid.", "CCSD(T)": "On restricted Hartree–Fock orbitals, in x2c-TZVPPall, plus MP2's change on going to x2c-QZVPPall with added diffuse functions. Hf to Hg instead have cc-pwCVTZ-PP and cc-pwCVQZ-PP, with core potentials. The valence is correlated, with any shells just under it, and the rest is frozen. It isn't extrapolated to a complete basis.", "thermal_terms": "An ideal gas at 1 bar, of rigid rotors with PBE0-D3(BJ)'s unscaled harmonic vibrations. The entropy of modes under about 100 cm⁻¹ is damped by Grimme's formula. Only one conformer counts, so entropies and free energies of floppy molecules are rough. All the methods share these terms, and the spin–orbit shift.", "charges_and_bond_orders": "Intrinsic charges and spin populations come from the DFT code's own form of intrinsic atomic orbitals, and bond orders are Wiberg–Mayer indices in similar orbitals.", "spin_orbit_coupling": "Only degenerate radicals' first-order lowering is counted, from their PBE0 orbitals, or for a free atom from the DFT code's built-in PBE atom."}, "check_against_measurements": "This kind of step is unchecked, as the check had no such case. On 16 measured enthalpies of reductive elimination (of H2, CH4, SiH4 or a halogen, mostly from groups 13 and 14), ωB97M-V is off by a mean of 11 kJ/mol (3.7%), and passes the marks that were set beforehand.", "check_of_the_search": "Of 139 random reactions that were searched again, with 2.5 times the effort and other random starts, 0 of 263 species and 2 of 32 saddles came out over 4 kJ/mol lower. The largest fall in a barrier was 41 kJ/mol (13%). The reaction enthalpies moved by a mean of 0.1 kJ/mol (0.04%). That leaves out 1 whose repeat hadn't ended.", "products_less_reactants": {"enthalpy_at_298_K_kJ_per_mol": {"ωB97M-V": 67.9, "PBE0-D3(BJ)": 76.0, "r²SCAN-D4": 68.6, "ωB97M(2)": 71.7, "CCSD(T)": 69.2}, "agreement": "The 5 values agree on its sign. They span 8 kJ/mol, or 12% of ωB97M-V's.", "its_parts_kJ_per_mol": {"ωB97M-V electronic energy": 82.3, "spin–orbit shift": 0.0, "PBE0-D3(BJ) zero-point energy": -16.8, "heating to 298 K": 2.4}, "PBE0-D3(BJ)_entropy_at_298_K_J_per_mol_K": 182, "ωB97M-V_Gibbs_energy_at_1_bar_kJ_per_mol": {"298 K": 14, "500 K": -23, "700 K": -59}, "D3(BJ)_dispersion's_part_of_PBE0's_value_kJ_per_mol": 17.8}, "barrier": {"path": "One step, in the reactant's spin, in which a hydrogen moves from the alkyl group's second carbon to the ligand's donor atom, whose bond to that group breaks. No other mechanism was searched, and one may be faster.", "search": "It's the lowest found in 24 tries with the learned potential OrbMol-v2, refined in PBE0-D3(BJ). It was followed downhill to both sides in PBE0-D3(BJ) too.", "check_against_measurements": "This kind of step is unchecked, as the check had no such case. A check on 9 measured activation energies (of β-hydride elimination from alkyls of B, Al and Ga, and of the decay of SiH4, Si2H6 and GeH4) missed its marks, as only 5 gave a saddle in PBE0. With ωB97M-V added for such saddles, 9 of the same cases give one, and ωB97M-V is off by a mean of 10 kJ/mol (6.3%), and most on Si2H6, whose saddle lies under its products. Its changes between like molecules are 83% off, and too few are clear for a verdict.", "from_the_separate_reactants_to_the_saddle_without_tunnelling": {"enthalpy_at_298_K_kJ_per_mol": {"ωB97M-V": 248.4, "PBE0-D3(BJ)": 226.4, "r²SCAN-D4": 204.1, "ωB97M(2)": 252.8, "CCSD(T)": 246.7}, "agreement": "The 5 values agree on its sign. They span 49 kJ/mol, or 20% of ωB97M-V's.", "its_parts_kJ_per_mol": {"ωB97M-V electronic energy": 267.0, "spin–orbit shift": 0.0, "PBE0-D3(BJ) zero-point energy": -21.3, "heating to 298 K": 2.7}, "PBE0-D3(BJ)_entropy_at_298_K_J_per_mol_K": 28, "ωB97M-V_Gibbs_energy_at_1_bar_kJ_per_mol": {"298 K": 240, "500 K": 237, "700 K": 234}, "D3(BJ)_dispersion's_part_of_PBE0's_value_kJ_per_mol": 3.7}, "saddle_in_PBE0-D3(BJ)": {"imaginary_wavenumber_cm⁻¹": 684, "breaking": [{"bond": "C–H", "length_Å": 1.217, "order": 0.6}, {"bond": "S–C", "length_Å": 2.859, "order": 0.35}], "forming": [{"bond": "S–H", "length_Å": 1.884, "order": 0.29}], "moving_hydrogen's_intrinsic_charge_e": 0.22, "centre's_intrinsic_charge_e": 0.15, "atoms_Å": "B 0.000 0.000 0.000; C -1.005 -1.214 0.143; H -0.552 -2.195 -0.001; H -1.847 -1.111 -0.551; H -1.448 -1.195 1.146; C -0.580 1.469 0.020; H -1.286 1.605 0.846; H -1.161 1.635 -0.896; H 0.180 2.248 0.079; C 1.079 -1.691 -3.238; C 2.421 -1.227 -2.830; C 2.759 0.142 -2.928; C 3.445 -2.228 -2.465; S 1.731 -0.304 -0.213; H 1.128 -1.983 -4.298; H 0.755 -2.561 -2.670; H 0.338 -0.898 -3.151; H 2.125 0.751 -3.568; H 3.818 0.380 -2.973; H 2.407 0.446 -1.803; H 3.897 -2.603 -3.395; H 3.017 -3.079 -1.938; H 4.243 -1.787 -1.869"}}, "rates": {"method": "Transition-state theory for this one path, with no tunnelling or recrossing. It's capped where the step or its reverse would outrun the collisions of hard spheres 5 Å across. It's the forward rate alone, in the high-pressure limit, so a small molecule at a reactor's pressure can be far slower, and a surface far faster. The rates aren't checked against measurements, and an error of 10 kJ/mol changes one 8-fold at 300 °C. The methods share their entropies, whose error can be tenfold too, and isn't in the spread.", "200 °C": {"log10_of_the_rate_per_s": {"ωB97M-V": -13.2, "PBE0-D3(BJ)": -10.8, "r²SCAN-D4": -8.3, "ωB97M(2)": -13.7, "CCSD(T)": -13.0}, "spread_across_methods_in_powers_of_ten": 5.4, "in_ωB97M-V": {"set_by": "the saddle", "ΔH_kJ_per_mol": 249, "log10_of_the_prefactor_of_exp(−ΔH/RT)_per_s": 14.3}}, "300 °C": {"log10_of_the_rate_per_s": {"ωB97M-V": -8.4, "PBE0-D3(BJ)": -6.4, "r²SCAN-D4": -4.4, "ωB97M(2)": -8.8, "CCSD(T)": -8.2}, "spread_across_methods_in_powers_of_ten": 4.4, "in_ωB97M-V": {"set_by": "the saddle", "ΔH_kJ_per_mol": 249, "log10_of_the_prefactor_of_exp(−ΔH/RT)_per_s": 14.3}}, "400 °C": {"log10_of_the_rate_per_s": {"ωB97M-V": -5.0, "PBE0-D3(BJ)": -3.3, "r²SCAN-D4": -1.6, "ωB97M(2)": -5.4, "CCSD(T)": -4.9}, "spread_across_methods_in_powers_of_ten": 3.8, "in_ωB97M-V": {"set_by": "the saddle", "ΔH_kJ_per_mol": 249, "log10_of_the_prefactor_of_exp(−ΔH/RT)_per_s": 14.2}}}, "species": [{"species": "BMe2(StBu)", "name": "(tert-butanethiolato)dimethylborane", "formula": "C6H15BS", "spin": "singlet", "starts_relaxed": {"by the learned potential": 32, "by DFT, until clearly higher": 1}, "in_PBE0-D3(BJ)": {"bonds_to_the_centre": [{"ligand": "Me", "count": 2, "distances_Å": {"B–C": 1.574}, "bond_order": 1.03, "relaxed_force_constant_N_per_m": 359, "ligand's_intrinsic_charge_e": -0.12}, {"ligand": "StBu", "count": 1, "distances_Å": {"B–S": 1.785}, "bond_order": 1.39, "relaxed_force_constant_N_per_m": 322, "ligand's_intrinsic_charge_e": 0.09}], "angles_degrees": {"C–B–C": [119], "C–B–S": [113, 128]}, "centre's_charge_e": {"intrinsic": 0.16, "Bader": 1.91}, "dipole_moment_D": 1.55, "highest_filled_level_eV": -7.19, "orbital_gap_eV": 6.94, "zero_point_energy_kJ_per_mol": 529.0, "entropy_at_298_K_J_per_mol_K": 434, "strongest_harmonic_infrared_bands_[cm⁻¹,km/mol]": [[1106, 174], [1156, 63], [1327, 97], [3046, 84], [3121, 55]], "atoms_Å": "B 0.000 0.000 0.000; C -0.742 -0.443 1.315; H -0.384 -1.374 1.758; H -1.817 -0.539 1.129; H -0.639 0.348 2.066; C -0.553 1.232 -0.801; H -0.967 1.978 -0.117; H -1.397 0.883 -1.408; H 0.140 1.730 -1.476; C 1.326 -0.500 -3.124; C 2.268 -0.512 -1.931; C 2.932 0.840 -1.719; C 3.340 -1.578 -2.139; S 1.389 -1.049 -0.399; H 1.890 -0.266 -4.032; H 0.856 -1.475 -3.257; H 0.539 0.245 -3.016; H 2.204 1.629 -1.536; H 3.507 1.110 -2.610; H 3.615 0.808 -0.869; H 3.926 -1.336 -3.029; H 2.894 -2.564 -2.280; H 4.018 -1.628 -1.286"}}, {"species": "BMe2(SH)", "name": "dimethyl(sulfanyl)borane", "formula": "C2H7BS", "spin": "singlet", "starts_relaxed": {"by the learned potential": 24, "by DFT, until clearly higher": 1}, "in_PBE0-D3(BJ)": {"bonds_to_the_centre": [{"ligand": "Me", "count": 2, "distances_Å": {"B–C": 1.566}, "bond_order": 1.03, "relaxed_force_constant_N_per_m": 373, "ligand's_intrinsic_charge_e": -0.12}, {"ligand": "SH", "count": 1, "distances_Å": {"B–S": 1.796}, "bond_order": 1.36, "relaxed_force_constant_N_per_m": 313, "ligand's_intrinsic_charge_e": 0.04}], "angles_degrees": {"C–B–C": [121], "C–B–S": [116, 122]}, "centre's_charge_e": {"intrinsic": 0.2, "Bader": 1.93}, "dipole_moment_D": 1.16, "highest_filled_level_eV": -7.85, "orbital_gap_eV": 7.41, "zero_point_energy_kJ_per_mol": 228.8, "entropy_at_298_K_J_per_mol_K": 326, "strongest_harmonic_infrared_bands_[cm⁻¹,km/mol]": [[1116, 181], [1181, 25], [1326, 32], [1338, 79], [3132, 34]], "atoms_Å": "B 0.000 0.000 0.000; C 1.355 -0.475 0.625; H 1.607 0.192 1.458; H 2.204 -0.482 -0.059; H 1.254 -1.471 1.066; C -1.356 -0.170 0.770; H -1.266 0.215 1.791; H -2.218 0.302 0.298; H -1.574 -1.238 0.875; S -0.092 0.780 -1.616; H 1.207 0.723 -1.952"}}, {"species": "Me2C=CH2", "name": "isobutene", "formula": "C4H8", "smiles": "C=C(C)C", "spin": "singlet"}], "run_times": ["search over shapes, conformers and spins, with the learned potential OrbMol-v2, 3 runs (11 to 23 atoms): 18 to 102 s each on 4 vCPUs (AMD EPYC, Intel Xeon).", "PBE0-D3(BJ) relaxations and vibrations, in the DFT code (23 atoms): 118 s on 8 vCPUs (AMD EPYC).", "single points in four functionals, with PBE0's charges and bond orders, in the DFT code, 2 runs (23 atoms): 131 to 226 s each on 8 vCPUs (AMD EPYC).", "PBE0-D3(BJ) relaxations and vibrations, in the DFT code, 2 runs (11 to 12 atoms): 16 to 71 s each on 4 vCPUs (AMD EPYC).", "single points in four functionals, with PBE0's charges and bond orders, in the DFT code, 2 runs (11 to 12 atoms): 53 to 56 s each on 4 vCPUs (AMD EPYC).", "CCSD(T) in a triple-zeta basis, and MP2 in a quadruple-zeta one, in the DFT code, 2 runs (23 atoms): 306 to 331 s each on 32 vCPUs (AMD EPYC, Intel Xeon).", "CCSD(T) in a triple-zeta basis, and MP2 in a quadruple-zeta one, in the DFT code, 2 runs (11 to 12 atoms): 16 to 32 s each on 8 vCPUs (AMD EPYC).", "search for the saddle point, with the learned potential OrbMol-v2 (23 atoms): 615 s on 4 vCPUs (AMD EPYC).", "PBE0-D3(BJ) saddle search and vibrations, in the DFT code (23 atoms): 302 s on 8 vCPUs (AMD EPYC)."]}